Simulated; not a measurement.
{"material": "amorphous As₄₂S₅₈", "family": "infrared chalcogenide glasses", "design": {"base": "As", "second": "S", "second_percent": 58, "third": null, "third_percent": 0, "fourth": null, "fourth_percent": 0}, "nominal_atomic_percent": {"As": 42.0, "S": 58.0}, "method": "One cell of this glass, which learned potentials quenched from the melt and DFT then relaxed. One cell's values scatter about the glass's. The melts were cooled under a load, which was chosen to bring six trial glasses near their measured densities. So fast a quench leaves more disorder than a real glass has, and the composition may really crystallise or unmix. VASP then calculated the cells in r²SCAN+rVV10 at one k-point, without spin. A cell counts as relaxed if no force is over 0.15 eV/Å. A learned potential proposes how the ions follow a strain or a field, and directions in which it slides are pinned. That can leave one cell's modulus a fifth too high. The moduli are Voigt's averages, an upper bound. Neighbours are counted within 0.4 Å of the sum of their covalent radii but not across four-membered rings, and their means are over the atoms. The mean bond length averages each kind of bond's median. The formation energy is from the elements' crystals and molecules, whose runs had their own cutoff and k-meshes, with no correction. The electrons' responses are plain r²SCAN's. The spectrum is of independent electrons on a finer mesh, with the empty bands raised by HSE06's shift. Tauc's line is fitted where α is 100,000 to 400,000 per cm. The index is at 1550 nm, from that spectrum alone. The index leaves out the defects' absorption, below the Tauc gap or under 0.25 eV in r²SCAN. A nearly gapless cell's index can be a fifth from the others'.", "check_against_measurements": {"summary": "Against measurements on chalcogenide films and glasses, this method's mean error, and its root-mean-square error in a change, were: density 3% low and 4% (32 cases, and 1 with no value); Young's modulus 14% low and 20% (32 cases); index 7% high and 11% (18 cases); dielectric constant κ 4% high and 24% (8 cases, and 2 with no value); Tauc gap 22% low and 29% (27 cases). Over amorphous materials of all sorts, they were 1% high and 2% for 50 bond lengths, and 1% high and 13% for 53 coordination numbers. Between like materials the Tauc gap did no better than predicting no change. There were too few cases to judge dielectric constant κ. No formation energy or thermal conductivity was compared.", "properties": {"density": {"bar": "met", "least_change_taken_as_resolved": "10%"}, "Young's modulus": {"bar": "missed, with an error in a change of 20%, against a bar of 13% and 44% for predicting no change", "least_change_taken_as_resolved": "22%"}, "refractive index": {"bar": "missed, with an error in a change of 11%, against a bar of 3.5% and 22% for predicting no change", "least_change_taken_as_resolved": "13%"}, "mean bond length": {"bar": "missed, with an error in a change of 2.7% among films, against a bar of 2% and 22% for predicting no change", "least_change_taken_as_resolved": "4%"}, "mean coordination number": {"bar": "missed, with an error in a change of 13% (15% among films), against a bar of 10% and 69% for predicting no change", "least_change_taken_as_resolved": "17%"}}, "failed": {"Tauc gap, between like materials": "an error in a change of 29%, against a bar of 9% and 24% for predicting no change"}}, "atoms_in_the_cell": {"As": 42, "S": 58}, "density_g_per_cm3": 3.167, "youngs_modulus_gpa": 15.226, "mean_coordination": 2.42, "mean_bond_length_angstrom": 2.293, "formation_energy_ev_per_atom": -0.066, "bulk_modulus_gpa": 12.643, "shear_modulus_gpa": 5.86, "failures": [], "structure_from_the_learned_potential": {"cubic_cell_side_angstrom": 13.805, "positions_angstrom": {"As": [[4.063, 5.555, 6.389], [1.371, 2.304, 8.475], [8.338, 1.275, 4.107], [11.922, 5.012, 5.099], [10.202, 3.335, 13.262], [10.893, 10.919, 5.049], [6.919, 2.399, 12.218], [6.347, 6.1, 8.588], [12.689, 10.576, 1.681], [1.227, 9.81, 11.309], [9.521, 11.524, 11.59], [5.957, 2.302, 1.902], [9.229, 8.942, 2.731], [2.842, 3.653, 3.903], [4.562, 13.253, 3.059], [7.868, 13.515, 9.221], [2.73, 10.398, 7.877], [3.799, 11.925, 0.439], [6.371, 2.471, 8.755], [0.206, 12.965, 6.902], [6.05, 9.05, 6.614], [1.196, 11.216, 2.455], [1.762, 8.092, 3.776], [13.714, 4.265, 7.665], [10.404, 0.421, 6.329], [8.944, 7.974, 10.926], [11.409, 7.217, 8.683], [4.32, 7.712, 0.173], [4.14, 5.884, 1.896], [9.172, 8.115, 6.184], [13.387, 3.722, 11.792], [4.621, 11.417, 11.198], [1.535, 0.253, 3.887], [2.181, 4.836, 13.128], [11.466, 0.071, 13.516], [0.504, 9.326, 8.266], [12.657, 7.343, 1.725], [0.484, 0.411, 11.247], [7.55, 6.833, 0.951], [4.71, 11.96, 5.8], [9.643, 4.235, 2.632], [0.609, 5.086, 5.4]], "S": [[12.645, 12.783, 11.899], [3.123, 12.788, 12.244], [6.187, 6.888, 12.993], [6.255, 0.028, 1.64], [5.22, 0.259, 5.112], [6.493, 11.234, 7.05], [10.43, 0.378, 4.059], [10.369, 1.44, 12.046], [1.932, 0.622, 7.03], [13.739, 5.096, 13.588], [8.487, 9.639, 12.367], [5.474, 10.816, 13.226], [0.354, 11.161, 9.638], [5.591, 3.387, 10.681], [0.983, 13.392, 1.754], [11.879, 4.0, 3.074], [0.242, 1.873, 12.968], [6.303, 5.532, 2.361], [3.904, 7.34, 3.64], [9.69, 6.296, 7.447], [7.101, 8.85, 1.934], [13.349, 13.382, 4.758], [8.765, 10.579, 4.226], [10.399, 9.037, 9.561], [9.429, 2.327, 1.373], [6.345, 5.751, 6.339], [0.916, 6.541, 2.353], [13.042, 8.95, 0.153], [3.723, 2.153, 2.385], [0.67, 7.972, 10.11], [11.103, 5.728, 10.456], [12.493, 8.992, 3.306], [3.885, 3.291, 5.917], [0.904, 7.281, 5.778], [1.62, 4.336, 10.981], [10.449, 12.026, 6.949], [11.261, 9.0, 6.231], [5.145, 11.117, 3.727], [8.144, 0.714, 6.271], [4.123, 5.505, 8.66], [7.627, 12.793, 11.346], [1.392, 11.191, 6.123], [8.339, 4.211, 12.409], [10.659, 6.926, 12.057], [9.962, 12.173, 13.722], [8.751, 3.488, 4.553], [3.749, 8.913, 6.494], [0.931, 2.435, 3.843], [2.309, 10.245, 0.747], [6.394, 8.392, 8.747], [3.421, 9.538, 10.726], [8.449, 1.933, 9.49], [12.039, 3.247, 6.552], [2.837, 6.887, 12.494], [5.246, 2.934, 13.661], [13.271, 1.556, 9.494], [9.237, 7.113, 4.141], [5.689, 0.293, 8.973]]}}, "structure_relaxed_by_dft": {"cubic_cell_side_angstrom": 13.794, "positions_angstrom": {"As": [[4.154, 5.544, 6.203], [1.611, 2.244, 8.618], [8.325, 1.279, 4.065], [12.0, 4.938, 5.18], [10.105, 3.344, 13.316], [10.922, 11.064, 5.116], [6.823, 2.509, 12.137], [6.491, 6.098, 8.355], [12.791, 10.67, 1.458], [1.657, 8.825, 11.527], [9.313, 11.56, 11.503], [5.746, 2.172, 1.829], [9.258, 9.176, 2.742], [2.871, 3.511, 3.862], [4.481, 13.026, 2.942], [7.828, 13.705, 9.212], [2.628, 10.178, 8.057], [3.629, 12.717, 13.109], [6.419, 2.726, 8.687], [0.297, 12.88, 7.37], [6.018, 9.151, 6.599], [1.359, 11.453, 1.811], [1.951, 8.152, 3.821], [0.145, 4.243, 7.764], [10.227, 0.526, 6.4], [8.799, 7.945, 10.959], [11.221, 7.186, 8.689], [4.298, 7.601, 0.237], [4.334, 5.863, 2.067], [9.27, 8.235, 6.089], [13.47, 3.83, 11.678], [4.996, 10.812, 10.94], [1.363, 0.1, 4.227], [2.071, 4.728, 13.457], [11.27, 0.069, 13.492], [0.523, 8.889, 8.579], [12.792, 7.475, 1.844], [0.421, 0.557, 11.623], [7.662, 7.027, 1.03], [4.532, 11.92, 5.806], [9.765, 4.182, 2.746], [0.692, 5.042, 5.429]], "S": [[12.49, 12.89, 11.839], [3.44, 12.495, 10.87], [6.272, 7.046, 13.083], [6.212, 13.708, 1.593], [5.004, 0.187, 4.949], [6.31, 11.323, 7.162], [10.437, 0.412, 4.138], [10.061, 1.43, 12.122], [2.147, 0.432, 7.352], [13.703, 5.466, 13.266], [8.148, 9.731, 12.201], [5.136, 11.029, 13.211], [0.41, 10.364, 10.31], [5.573, 3.62, 10.619], [0.488, 13.53, 2.158], [11.96, 3.736, 3.269], [13.502, 2.073, 13.183], [6.522, 5.532, 2.331], [4.126, 7.487, 3.662], [9.623, 6.32, 7.292], [7.099, 8.973, 2.046], [13.225, 13.495, 5.366], [8.767, 10.694, 4.356], [10.211, 9.01, 9.528], [9.392, 2.332, 1.452], [6.412, 5.977, 6.09], [1.186, 6.729, 2.231], [12.95, 8.883, 0.071], [3.529, 1.924, 2.331], [1.08, 7.219, 10.014], [10.637, 5.69, 10.413], [12.72, 9.267, 3.258], [4.136, 3.271, 5.76], [0.915, 7.259, 5.715], [1.939, 3.778, 11.378], [10.465, 12.134, 7.044], [11.356, 9.108, 6.256], [5.062, 10.972, 3.787], [7.95, 0.568, 6.161], [4.261, 5.483, 8.468], [7.501, 12.945, 11.317], [1.209, 11.062, 6.403], [8.221, 4.285, 12.556], [10.559, 6.908, 12.044], [9.844, 12.076, 13.634], [8.746, 3.48, 4.628], [3.715, 8.897, 6.527], [0.969, 2.329, 4.245], [1.64, 11.592, 13.382], [6.521, 8.379, 8.661], [3.764, 8.936, 10.53], [8.472, 2.133, 9.419], [12.047, 3.4, 6.896], [3.2, 6.397, 12.444], [5.063, 2.82, 13.56], [13.478, 1.561, 9.641], [9.478, 7.268, 4.031], [5.69, 0.571, 8.928]]}}, "run_times": ["melt and quench on a learned NEP in LAMMPS, and an anneal on PET-MAD-S 1.6, 6 runs (100 atoms): 1,197 to 1,310 s each on 4 vCPUs (AMD EPYC).", "r²SCAN+rVV10 relaxation in VASP, 6 runs (100 atoms): 362 to 1,399 s each on 16 vCPUs (AMD EPYC).", "r²SCAN response to a field in VASP, 3 runs (100 atoms): 997 to 2,567 s each on 16 vCPUs (AMD EPYC, Intel Xeon).", "r²SCAN+rVV10 force constants in VASP, 3 runs (100 atoms): 519 to 816 s each on 16 vCPUs (AMD EPYC, Intel Xeon).", "r²SCAN+rVV10 elastic constants in VASP, 5 runs (100 atoms): 612 to 1,649 s each on 16 vCPUs (AMD EPYC, Intel Xeon).", "HSE06 levels in VASP, 4 runs (100 atoms): 200 to 264 s each on 16 vCPUs (AMD EPYC).", "r²SCAN optical spectrum in VASP, 4 runs (100 atoms): 609 to 821 s each on 16 vCPUs (AMD EPYC).", "r²SCAN response to a field in VASP, with no result: 67 s on 16 vCPUs (Intel Xeon).", "r²SCAN+rVV10 elastic constants in VASP, with no result: 1,173 s on 16 vCPUs (AMD EPYC)."]}